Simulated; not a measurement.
{"series": "dissociative adsorption, as the crystal changes (reaction: SiH₃CH₃(g) → SiH₂CH₃* + H*; face: (001)-2×1; cover of the other sites: none; strain: that of growth on Si; at the two atoms of one dimer (bare Si and bare Si))", "what_changes": "the crystal", "about": "These values are gathered from the members' own records, and the series may have further members that aren't given here. A pair of members is compared in the methods that have both. The methods disagree on it if two put it in opposite orders, each by more than any stated margin, and it's otherwise too close to tell if one is within that margin. Signs are counted likewise. A percentage is null where the mean size is within the margin. Agreement between methods doesn't show that they're right.", "quantities": [{"quantity": "the barrier from the lowest earlier minimum on the surface to the saddle, in eV"}, {"quantity": "the largest rise on the whole way from the reactants to the products, any desorption included, in eV"}, {"quantity": "the saddle's energy from the gas, in eV"}, {"quantity": "the adsorption energy, in eV", "methods_and_checks": ["Plane-wave PAW DFT on slabs in the DFT code, with no zero-point terms. A learned potential proposed the structures, r²SCAN+rVV10 converged them, and any other method is a single point on those. This sort of step missed our check against measurements. Against 3 measured activation energies of hydrides' and HCl's sticking on Si(001) and Ge(001), with zero-point terms added and the lowest of our mechanisms for each, r²SCAN+rVV10 was off by 0.33 eV on average (98% of their mean size), and too low in each. On the same structures the error was 0.26 eV (77%) in HSE06-D3(BJ), 0.21 eV (62%) in rev-vdW-DF2, 0.19 eV (57%) in RPBE. An apparent activation energy of sticking is only a rough measure of the saddle's energy from the gas. RPBE has no dispersion term, so can put a state that dispersion binds, as it does a large adsorbed molecule, far too high. The methods' agreement is therefore also counted without it."], "members": [{"member": "Si", "r²SCAN+rVV10": -0.61, "HSE06-D3(BJ)": -0.73, "rev-vdW-DF2": -0.56, "RPBE": 0.07}, {"member": "Si₀.₂₅Ge₀.₇₅", "note": "Its own record lists a doubt.", "r²SCAN+rVV10": -0.52, "HSE06-D3(BJ)": -0.63, "rev-vdW-DF2": -0.42, "RPBE": 0.04}, {"member": "Si₀.₅Ge₀.₅", "r²SCAN+rVV10": -0.52, "HSE06-D3(BJ)": -0.62, "rev-vdW-DF2": -0.43, "RPBE": 0.03}, {"member": "Si₀.₇₅Ge₀.₂₅", "r²SCAN+rVV10": -0.67, "HSE06-D3(BJ)": -0.79, "rev-vdW-DF2": -0.58, "RPBE": 0.07}], "agreement": {"margin": 0.03, "all methods but RPBE": {"on_each_member's_sign": {"agree": 4, "disagree": 0}, "on_each_pair's_order": {"agree": 4, "disagree": 0, "too_close_to_tell": 2}}, "all methods": {"on_each_member's_sign": {"agree": 0, "disagree": 3, "too_close_to_tell": 1}, "on_each_pair's_order": {"agree": 0, "disagree": 2, "too_close_to_tell": 4}}, "HSE06-D3(BJ) against r²SCAN+rVV10": {"on_each_member's_sign": {"agree": 4, "disagree": 0}, "on_each_pair's_order": {"agree": 5, "disagree": 0, "too_close_to_tell": 1}, "mean_difference": -0.112, "mean_absolute_difference_as_percent_of_the_mean_size": 19.4, "mean_absolute_difference_in_changes_between_members_as_percent_of_their_mean_size": 13.0}, "rev-vdW-DF2 against r²SCAN+rVV10": {"on_each_member's_sign": {"agree": 4, "disagree": 0}, "on_each_pair's_order": {"agree": 4, "disagree": 0, "too_close_to_tell": 2}, "mean_difference": 0.0825, "mean_absolute_difference_as_percent_of_the_mean_size": 14.2, "mean_absolute_difference_in_changes_between_members_as_percent_of_their_mean_size": 27.8}, "RPBE against r²SCAN+rVV10": {"on_each_member's_sign": {"agree": 0, "disagree": 3, "too_close_to_tell": 1}, "on_each_pair's_order": {"agree": 0, "disagree": 2, "too_close_to_tell": 4}, "mean_difference": 0.633, "mean_absolute_difference_as_percent_of_the_mean_size": 109.1, "mean_absolute_difference_in_changes_between_members_as_percent_of_their_mean_size": 127.8}}}, {"quantity": "the reaction energy, in eV", "methods_and_checks": ["Plane-wave PAW DFT on slabs in the DFT code, with no zero-point terms. A learned potential proposed the structures, r²SCAN+rVV10 converged them, and any other method is a single point on those. This sort of step missed our check against measurements. Against 3 measured activation energies of hydrides' and HCl's sticking on Si(001) and Ge(001), with zero-point terms added and the lowest of our mechanisms for each, r²SCAN+rVV10 was off by 0.33 eV on average (98% of their mean size), and too low in each. On the same structures the error was 0.26 eV (77%) in HSE06-D3(BJ), 0.21 eV (62%) in rev-vdW-DF2, 0.19 eV (57%) in RPBE. An apparent activation energy of sticking is only a rough measure of the saddle's energy from the gas. RPBE has no dispersion term, so can put a state that dispersion binds, as it does a large adsorbed molecule, far too high. The methods' agreement is therefore also counted without it."], "members": [{"member": "Si", "r²SCAN+rVV10": -2.34, "HSE06-D3(BJ)": -2.41, "rev-vdW-DF2": -2.12, "RPBE": -1.67}, {"member": "Si₀.₂₅Ge₀.₇₅", "note": "Its own record lists a doubt.", "r²SCAN+rVV10": -2.31, "HSE06-D3(BJ)": -2.4, "rev-vdW-DF2": -2.0, "RPBE": -1.46}, {"member": "Si₀.₅Ge₀.₅", "r²SCAN+rVV10": -2.3, "HSE06-D3(BJ)": -2.37, "rev-vdW-DF2": -2.01, "RPBE": -1.48}, {"member": "Si₀.₇₅Ge₀.₂₅", "r²SCAN+rVV10": -2.28, "HSE06-D3(BJ)": -2.36, "rev-vdW-DF2": -2.05, "RPBE": -1.57}], "agreement": {"margin": 0.03, "all methods but RPBE": {"on_each_member's_sign": {"agree": 4, "disagree": 0}, "on_each_pair's_order": {"agree": 2, "disagree": 1, "too_close_to_tell": 3}}, "all methods": {"on_each_member's_sign": {"agree": 4, "disagree": 0}, "on_each_pair's_order": {"agree": 2, "disagree": 1, "too_close_to_tell": 3}}, "HSE06-D3(BJ) against r²SCAN+rVV10": {"on_each_member's_sign": {"agree": 4, "disagree": 0}, "on_each_pair's_order": {"agree": 2, "disagree": 0, "too_close_to_tell": 4}, "mean_difference": -0.0775, "mean_absolute_difference_as_percent_of_the_mean_size": 3.4, "mean_absolute_difference_in_changes_between_members_as_percent_of_their_mean_size": 36.8}, "rev-vdW-DF2 against r²SCAN+rVV10": {"on_each_member's_sign": {"agree": 4, "disagree": 0}, "on_each_pair's_order": {"agree": 2, "disagree": 0, "too_close_to_tell": 4}, "mean_difference": 0.262, "mean_absolute_difference_as_percent_of_the_mean_size": 11.4, "mean_absolute_difference_in_changes_between_members_as_percent_of_their_mean_size": 173.7}, "RPBE against r²SCAN+rVV10": {"on_each_member's_sign": {"agree": 4, "disagree": 0}, "on_each_pair's_order": {"agree": 2, "disagree": 0, "too_close_to_tell": 4}, "mean_difference": 0.762, "mean_absolute_difference_as_percent_of_the_mean_size": 33.0, "mean_absolute_difference_in_changes_between_members_as_percent_of_their_mean_size": 342.1}}}]}